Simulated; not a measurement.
{"formula": "BaSrAg2Se2F2", "space_group": "P4mm", "property": "Bader charges", "method": {"name": "r²SCAN, with Bader's analysis of the density", "program": "our DFT code", "known_error": "In our tests on over 100 crystals, our DFT code's and VASP's mean charges of an element differed by 0.01 e in the median, and by about 0.3 e at most, in perchlorates, where our DFT code's match a calculation with all the electrons."}, "notes": ["A Bader charge is not an oxidation state: in a salt it's usually smaller, and in an alloy it also counts how the atoms share the space.", "Our own script averages the atoms' charges, and gives any maximum of the density on a bond between two like atoms of a non-metal or metalloid to those atoms.", "The remaining notes are on the crystal's structure and ground state.", "r²SCAN puts Cu's and Ag's filled d levels too high, so such a compound's gap is typically 0.6 to 1.1 eV too narrow, and can close."], "values": {"mean_charges_e": {"Ag": 0.24, "Ba": 1.58, "Sr": 1.65, "Se": -0.99, "F": -0.86}, "mean_basin_volumes_Å3": {"Ag": 19.9, "Ba": 24.2, "Sr": 17.9, "Se": 29.8, "F": 14.6}}, "structure": {"cell": {"a": 4.256, "c": 9.424}, "sites": [["Ag", "2c", 0.5, 0, 0], ["Ba", "1a", 0, 0, 0.3513], ["Sr", "1b", 0.5, 0.5, 0.6582], ["Se", "1a", 0, 0, 0.8124], ["Se", "1b", 0.5, 0.5, 0.1905], ["F", "2c", 0.5, 0, 0.5182]], "relaxed_in": "r²SCAN", "starting_structure": "a calculated one from the Open Quantum Materials Database"}, "ground_state": {"method": "r²SCAN", "program": "our DFT code", "energy_above_hull_meV_per_atom": 7, "magnetic_order": "none"}, "run_times": {"this_property": ["Our DFT code, r²SCAN single point with Bader charges (8 atoms, 216 k-points): 17 s on 4 vCPUs (AMD EPYC)."]}}